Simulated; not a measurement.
{"material": "ScNiGa₂ on SiGe(001)", "family": "metallic compounds on silicon and germanium", "design": {"semiconductor": "SiGe", "face": "(001)", "contact": "ScNiGa2"}, "name": "ScNiGa₂ on SiGe(001)", "semiconductor": "SiGe", "semiconductor_face": "(001)", "contact": "ScNiGa2", "contact_structure": "relaxed from COD 1522446", "contact_space_group": "Cmcm", "spin": "none, so any magnetic order is left out", "terminating_element": null, "segregated_element": null, "method": "Periodic cells of alternating semiconductor and contact, each with two interfaces and its own orientation of the contact, which takes the strain. The learned potential PET-MAD chose each cell's endings and arrangement. Our DFT code then relaxed all but the semiconductor's middle in r²SCAN (PAW, 480 eV). A barrier joins r²SCAN's Fermi level to the bulk's HSE06 band edges through the electrostatic potential in that middle, with spin–orbit coupling in the valence edge. It and the interface energy are means of the cell's two interfaces. The interface energy is against the bulk semiconductor and the strained contact, whose strain energy is the learned potential's, at the chemical potentials given, which are in the middle of any range that is left free, and against the pure element for any added atoms. That with no reservoir has each cell at the potentials that favour it least, of those that the two crystals allow. A relaxation has settled once its forces are under 0.12 eV/Å and the next step promises under 0.03 eV, or once they are under 0.35 eV/Å and two steps have gained under 0.03 eV.", "check_against_measurements": {"summary": "This method failed its comparison with measurements on such contacts. Against published barriers of 12 compound contacts on Si and Ge, half of them sputtered nitrides and most with one reading, it was 0.30 eV off (root mean square). The difference between two contacts was 0.36 eV off, which is worse than the 0.26 eV of predicting none, and had the right sign in only 7 of 18 pairs that differ by 0.2 eV or more. Three of the nitrides, including the worst miss, had an amorphous layer at the interface, which the calculation lacks, but it fails without them too. SiGe and interface energies are unchecked. So these values are this method's, and aren't known to be a real contact's.", "properties": {}}, "notes": ["with one cell, the barrier is that of the arrangement found, and another search could give a different one", "every interface is clean and at 0 K; the search lets the outer 3 to 4 Å of each crystal mix, which for a reactive metal can take up most or all of the contact, as that may be only 11 Å thick", "the search is short and can miss the lowest arrangement, and the barriers have no image lowering or band bending", "the k-mesh is shifted to leave out the zone's centre, so states at a band's very edge aren't sampled; a negative barrier means that the Fermi level lies in the band, and its size is rough", "VASP supplied the band edges' small steps from the k-mesh to the true extrema, and the spin–orbit shift", "SiGe is an ordered crystal, which stands for the alloy with equal parts"], "electron_barrier_eV": 0.46, "hole_barrier_eV": 0.57, "hse06_band_gap_eV": 1.03, "interface_energy_J_per_m2": 0.9, "interface_energy_with_no_reservoir_J_per_m2": 1.8, "values_are": "means over the cells", "cells_without_a_result": 0, "barrier_standard_error_eV": 0.14, "barrier_standard_error_is": "from the 0.14 eV by which such a contact's cells usually scatter", "chemical_potentials_against_the_elements_eV": {"Si": 0.01, "Ge": 0.01, "Sc": -0.93, "Ni": -0.93, "Ga": -0.46}, "cells": [{"contact_face": "(001)", "contact_strains_percent": [2.6, -5.8], "area_angstrom2": 92.2, "formula": "Ga40Ge48Ni25Sc28Si50", "electron_barrier_eV": 0.46, "hole_barrier_eV": 0.57, "interface_energy_J_per_m2": 0.9, "rough_electron_barriers_at_the_semiconductors_upper_and_lower_faces_from_the_field_in_its_middle_eV": [0.52, 0.41], "depth_of_the_deepest_atom_whose_bonding_differs_from_the_bulks_angstrom": 4.1, "k_mesh": [4, 2, 1], "largest_force_eV_per_angstrom": 0.08, "relaxation_settled": true, "thickest_mixed_layer_angstrom": 1.5, "contact_atoms": 93, "contact_atoms_over_3.6_angstrom_from_the_semiconductors": 63, "structure_from_the_learned_potential": {"lattice_angstrom": [[7.841, 0.0, 0.0], [0.0, 11.762, 0.0], [-1.743, 1.067, 37.643]], "species": ["Sc", "Ni", "Ni", "Ni", "Ni", "Sc", "Sc", "Sc", "Sc", "Ni", "Ga", "Ga", "Ga", "Ga", "Ga", "Ga", "Ga", "Ga", "Ga", "Ga", "Ni", "Sc", "Sc", "Ni", "Ni", "Ni", "Sc", "Sc", "Ni", "Sc", "Si", "Si", "Si", "Sc", "Ge", "Ge", "Ge", "Sc", "Ge", "Ge", "Ge", "Si", "Si", "Si", "Si", "Si", "Si", "Ge", "Ge", "Ge", "Ge", "Ge", "Ge", "Si", "Si", "Si", "Si", "Si", "Si", "Ge", "Ge", "Ge", "Ge", "Ge", "Ge", "Si", "Si", "Si", "Si", "Si", "Si", "Ge", "Ge", "Ge", "Ge", "Ge", "Ge", "Si", "Si", "Si", "Si", "Si", "Si", "Ge", "Ge", "Ge", "Ge", "Ge", "Ge", "Si", "Si", "Si", "Si", "Si", "Si", "Ge", "Ge", "Ge", "Ge", "Ge", "Ge", "Si", "Si", "Si", "Si", "Si", "Si", "Ge", "Ge", "Ge", "Ge", "Ge", "Ge", "Si", "Si", "Si", "Si", "Si", "Si", "Ge", "Ge", "Ge", "Ge", "Ge", "Ge", "Sc", "Si", "Si", "Si", "Si", "Si", "Sc", "Ni", "Ni", "Sc", "Sc", "Ni", "Sc", "Ni", "Sc", "Ni", "Ga", "Ga", "Ga", "Ga", "Ga", "Ga", "Ga", "Ga", "Ga", "Ga", "Ni", "Sc", "Ni", "Sc", "Ni", "Sc", "Sc", "Ni", "Sc", "Ni", "Ga", "Ga", "Ga", "Ga", "Ga", "Ga", "Ga", "Ga", "Ga", "Ga", "Sc", "Sc", "Sc", "Sc", "Sc", "Ni", "Ni", "Ni", "Ni", "Ni", "Ga", "Ga", "Ga", "Ga", "Ga", "Ga", "Ga", "Ga", "Ga", "Ga"], "cartesian_positions_angstrom": [[5.329, 2.333, -16.364], [0.52, 2.691, -16.286], [5.226, 5.051, -16.266], [2.058, 7.34, -16.216], [3.594, 0.27, -16.228], [3.795, 9.358, -16.216], [0.768, 11.684, -16.234], [7.016, 7.019, -16.21], [2.245, 4.727, -16.234], [6.798, 9.705, -16.143], [2.521, 2.105, -15.028], [5.495, 11.372, -14.931], [7.211, 4.411, -14.891], [4.054, 6.698, -14.856], [0.981, 8.963, -14.822], [7.214, 1.659, -14.512], [4.232, 3.982, -14.354], [5.729, 8.626, -14.247], [2.654, 10.933, -14.068], [1.143, 6.355, -14.049], [1.403, 1.014, -13.317], [7.508, 10.738, -13.15], [4.381, 1.329, -13.1], [6.148, 3.3, -13.038], [3.158, 5.582, -12.902], [4.648, 10.379, -12.762], [1.242, 3.668, -12.761], [6.033, 5.994, -12.704], [7.876, 8.05, -12.662], [2.89, 8.21, -12.642], [7.403, 1.53, -12.11], [4.291, 3.939, -11.82], [5.862, 8.685, -11.808], [2.05, 0.048, -11.128], [0.185, 9.618, -10.69], [0.04, 5.45, -10.64], [3.776, 6.145, -10.643], [5.871, 11.71, -10.617], [3.962, 9.731, -10.475], [3.931, 2.031, -10.387], [7.842, 2.725, -10.107], [5.84, 5.844, -9.272], [1.909, 5.841, -9.135], [1.975, 9.697, -9.072], [6.018, 9.617, -9.055], [1.998, 2.02, -8.939], [5.843, 2.084, -8.867], [1.963, 11.712, -7.668], [5.918, 7.699, -7.68], [1.959, 7.758, -7.661], [5.92, 11.712, -7.62], [5.792, 4.061, -7.592], [1.974, 3.99, -7.587], [3.926, -0.012, -6.265], [3.888, 3.945, -6.192], [3.938, 7.822, -6.281], [0.027, -0.004, -6.241], [-0.033, 3.944, -6.256], [0.01, 7.825, -6.255], [3.921, 1.96, -4.852], [3.921, 5.881, -4.852], [3.921, 9.802, -4.852], [0.0, 1.96, -4.852], [0.0, 5.881, -4.852], [0.0, 9.802, -4.852], [5.881, 9.802, -3.465], [5.881, 1.96, -3.465], [5.881, 5.881, -3.465], [1.96, 9.802, -3.465], [1.96, 1.96, -3.465], [1.96, 5.881, -3.465], [5.881, 0.0, -2.079], [5.881, 3.921, -2.079], [5.881, 7.841, -2.079], [1.96, 0.0, -2.079], [1.96, 3.921, -2.079], [1.96, 7.841, -2.079], [0.0, 7.841, -0.693], [0.0, 0.0, -0.693], [0.0, 3.921, -0.693], [3.921, 7.841, -0.693], [3.921, 0.0, -0.693], [3.921, 3.921, -0.693], [0.0, 9.802, 0.693], [0.0, 1.96, 0.693], [0.0, 5.881, 0.693], [3.921, 9.802, 0.693], [3.921, 1.96, 0.693], [3.921, 5.881, 0.693], [1.96, 5.881, 2.079], [1.96, 9.802, 2.079], [1.96, 1.96, 2.079], [5.881, 5.881, 2.079], [5.881, 9.802, 2.079], [5.881, 1.96, 2.079], [1.96, 7.841, 3.465], [1.96, 0.0, 3.465], [1.96, 3.921, 3.465], [5.881, 7.841, 3.465], [5.881, 0.0, 3.465], [5.881, 3.921, 3.465], [3.921, 3.921, 4.852], [3.921, 7.841, 4.852], [3.921, 0.0, 4.852], [7.841, 3.921, 4.852], [7.841, 7.841, 4.852], [7.841, 0.0, 4.852], [3.801, 5.874, 6.258], [3.922, 9.795, 6.237], [4.117, 1.982, 6.25], [7.707, 5.887, 6.261], [7.906, 9.778, 6.237], [7.885, 1.965, 6.215], [2.095, 1.986, 7.479], [5.932, 9.669, 7.574], [5.712, 5.757, 7.675], [1.808, 5.948, 7.667], [1.98, 9.674, 7.704], [6.057, 1.976, 7.832], [1.525, 3.851, 8.827], [2.068, 11.802, 8.864], [6.171, 11.611, 8.96], [5.659, 7.722, 9.016], [2.035, 7.661, 9.422], [5.355, 4.122, 9.46], [3.978, 9.791, 9.645], [7.412, 2.788, 9.727], [4.132, 0.837, 9.876], [7.529, 7.519, 10.429], [2.595, 5.119, 10.552], [0.368, 0.29, 10.509], [2.586, 2.468, 11.418], [2.785, 11.517, 11.407], [6.08, 9.007, 11.494], [4.21, 7.111, 11.473], [7.313, 4.716, 11.603], [4.448, 4.477, 11.585], [1.133, 9.457, 11.657], [1.328, 6.631, 11.655], [5.814, -0.048, 11.783], [7.61, 2.015, 11.779], [3.972, 9.739, 12.637], [5.543, 2.704, 12.792], [7.186, 7.365, 12.942], [0.971, 0.327, 12.977], [2.479, 5.001, 13.026], [3.758, 0.751, 13.505], [5.418, 5.437, 13.567], [2.326, 7.769, 13.563], [7.035, 10.073, 13.576], [0.778, 3.095, 13.616], [4.998, 10.78, 14.734], [6.771, 1.061, 14.833], [6.581, 3.732, 14.874], [5.198, 8.12, 14.855], [0.338, 8.432, 14.89], [2.135, 10.415, 14.895], [3.693, 3.361, 14.906], [3.481, 6.093, 14.913], [0.512, 5.742, 14.934], [1.907, 1.372, 14.95], [0.719, 3.071, 16.197], [2.308, 7.778, 16.181], [3.906, 0.683, 16.154], [5.444, 5.429, 16.189], [6.973, 10.136, 16.164], [2.462, 5.026, 16.849], [4.06, 9.752, 16.826], [5.61, 2.669, 16.846], [7.142, 7.396, 16.84], [0.855, 0.306, 16.838], [4.231, 7.076, 18.146], [5.816, 0.005, 18.162], [7.362, 4.722, 18.15], [1.089, 9.416, 18.139], [2.686, 2.335, 18.116], [7.576, 2.014, 18.15], [1.296, 6.741, 18.138], [2.872, 11.414, 18.126], [4.441, 4.364, 18.154], [6.001, 9.09, 18.147], [2.433, 5.059, 19.421], [4.039, 9.744, 19.48], [5.603, 2.657, 19.451], [7.158, 7.398, 19.436], [0.902, 0.306, 19.438], [0.755, 3.07, 20.072], [2.301, 7.8, 20.122], [3.864, 0.677, 20.114], [5.444, 5.444, 20.114], [6.998, 10.112, 20.14]]}, "structure_relaxed_in_r2scan": {"lattice_angstrom": [[7.841, 0.0, 0.0], [0.0, 11.762, 0.0], [-1.758, 1.007, 37.705]], "species": ["Sc", "Ni", "Ni", "Ni", "Ni", "Sc", "Sc", "Sc", "Sc", "Ni", "Ga", "Ga", "Ga", "Ga", "Ga", "Ga", "Ga", "Ga", "Ga", "Ga", "Ni", "Sc", "Sc", "Ni", "Ni", "Ni", "Sc", "Sc", "Ni", "Sc", "Si", "Si", "Si", "Sc", "Ge", "Ge", "Ge", "Sc", "Ge", "Ge", "Ge", "Si", "Si", "Si", "Si", "Si", "Si", "Ge", "Ge", "Ge", "Ge", "Ge", "Ge", "Si", "Si", "Si", "Si", "Si", "Si", "Ge", "Ge", "Ge", "Ge", "Ge", "Ge", "Si", "Si", "Si", "Si", "Si", "Si", "Ge", "Ge", "Ge", "Ge", "Ge", "Ge", "Si", "Si", "Si", "Si", "Si", "Si", "Ge", "Ge", "Ge", "Ge", "Ge", "Ge", "Si", "Si", "Si", "Si", "Si", "Si", "Ge", "Ge", "Ge", "Ge", "Ge", "Ge", "Si", "Si", "Si", "Si", "Si", "Si", "Ge", "Ge", "Ge", "Ge", "Ge", "Ge", "Si", "Si", "Si", "Si", "Si", "Si", "Ge", "Ge", "Ge", "Ge", "Ge", "Ge", "Sc", "Si", "Si", "Si", "Si", "Si", "Sc", "Ni", "Ni", "Sc", "Sc", "Ni", "Sc", "Ni", "Sc", "Ni", "Ga", "Ga", "Ga", "Ga", "Ga", "Ga", "Ga", "Ga", "Ga", "Ga", "Ni", "Sc", "Ni", "Sc", "Ni", "Sc", "Sc", "Ni", "Sc", "Ni", "Ga", "Ga", "Ga", "Ga", "Ga", "Ga", "Ga", "Ga", "Ga", "Ga", "Sc", "Sc", "Sc", "Sc", "Sc", "Ni", "Ni", "Ni", "Ni", "Ni", "Ga", "Ga", "Ga", "Ga", "Ga", "Ga", "Ga", "Ga", "Ga", "Ga"], "cartesian_positions_angstrom": [[5.305, 2.345, -16.372], [0.522, 2.72, -16.298], [5.232, 5.07, -16.311], [2.078, 7.346, -16.253], [3.586, 0.286, -16.232], [3.801, 9.356, -16.266], [0.762, 11.696, -16.233], [7.019, 7.026, -16.262], [2.248, 4.744, -16.264], [6.806, 9.727, -16.179], [2.524, 2.142, -15.049], [5.493, 11.379, -14.956], [7.207, 4.437, -14.918], [4.069, 6.699, -14.894], [1.019, 8.991, -14.869], [7.22, 1.681, -14.537], [4.263, 4.01, -14.376], [5.767, 8.637, -14.3], [2.676, 10.936, -14.102], [1.157, 6.405, -14.089], [1.412, 1.015, -13.361], [7.498, 10.749, -13.185], [4.384, 1.359, -13.133], [6.168, 3.303, -13.049], [3.165, 5.588, -12.931], [4.661, 10.383, -12.738], [1.226, 3.71, -12.805], [6.071, 5.996, -12.745], [7.914, 8.158, -12.718], [2.991, 8.196, -12.671], [7.423, 1.541, -12.142], [4.311, 3.944, -11.834], [5.836, 8.582, -11.887], [2.099, 0.028, -11.223], [0.14, 9.632, -10.691], [-0.003, 5.252, -10.54], [3.757, 6.108, -10.653], [5.872, 11.744, -10.652], [3.988, 9.698, -10.474], [3.922, 2.042, -10.415], [7.826, 2.66, -10.098], [5.81, 5.845, -9.257], [1.896, 5.801, -9.118], [1.967, 9.699, -9.081], [6.007, 9.639, -9.037], [1.999, 2.003, -8.918], [5.814, 2.089, -8.842], [1.958, 11.696, -7.66], [5.916, 7.707, -7.673], [1.96, 7.751, -7.677], [5.917, 11.721, -7.628], [5.782, 4.072, -7.578], [1.972, 3.97, -7.567], [3.925, -0.013, -6.263], [3.886, 3.939, -6.173], [3.93, 7.821, -6.279], [0.022, -0.0, -6.236], [-0.035, 3.939, -6.248], [0.019, 7.827, -6.255], [3.921, 1.96, -4.852], [3.921, 5.881, -4.852], [3.921, 9.802, -4.852], [0.0, 1.96, -4.852], [0.0, 5.881, -4.852], [0.0, 9.802, -4.852], [5.881, 9.802, -3.465], [5.881, 1.96, -3.465], [5.881, 5.881, -3.465], [1.96, 9.802, -3.465], [1.96, 1.96, -3.465], [1.96, 5.881, -3.465], [5.881, 0.0, -2.079], [5.881, 3.921, -2.079], [5.881, 7.841, -2.079], [1.96, 0.0, -2.079], [1.96, 3.921, -2.079], [1.96, 7.841, -2.079], [0.0, 7.841, -0.693], [0.0, 0.0, -0.693], [0.0, 3.921, -0.693], [3.921, 7.841, -0.693], [3.921, 0.0, -0.693], [3.921, 3.921, -0.693], [0.0, 9.802, 0.693], [0.0, 1.96, 0.693], [0.0, 5.881, 0.693], [3.921, 9.802, 0.693], [3.921, 1.96, 0.693], [3.921, 5.881, 0.693], [1.96, 5.881, 2.079], [1.96, 9.802, 2.079], [1.96, 1.96, 2.079], [5.881, 5.881, 2.079], [5.881, 9.802, 2.079], [5.881, 1.96, 2.079], [1.96, 7.841, 3.465], [1.96, 0.0, 3.465], [1.96, 3.921, 3.465], [5.881, 7.841, 3.465], [5.881, 0.0, 3.465], [5.881, 3.921, 3.465], [3.921, 3.921, 4.852], [3.921, 7.841, 4.852], [3.921, 0.0, 4.852], [7.841, 3.921, 4.852], [7.841, 7.841, 4.852], [7.841, 0.0, 4.852], [3.767, 5.878, 6.264], [3.891, 9.804, 6.217], [4.134, 2.002, 6.278], [7.713, 5.906, 6.25], [7.888, 9.791, 6.226], [7.952, 1.955, 6.193], [2.113, 2.013, 7.52], [5.896, 9.791, 7.532], [5.714, 5.99, 7.63], [1.783, 5.934, 7.675], [1.953, 9.654, 7.673], [6.142, 1.962, 7.757], [1.451, 3.858, 8.849], [1.967, 11.789, 8.829], [6.069, 11.676, 8.957], [5.696, 7.938, 9.005], [2.134, 7.501, 9.524], [5.781, 4.985, 9.782], [3.868, 9.799, 9.628], [7.193, 2.976, 9.695], [4.01, 0.853, 9.901], [7.418, 7.145, 10.465], [2.595, 5.057, 10.575], [0.328, 0.121, 10.537], [2.54, 2.426, 11.514], [2.739, 11.441, 11.454], [6.076, 8.895, 11.436], [4.259, 7.042, 11.442], [7.419, 4.635, 11.829], [4.449, 4.417, 11.636], [1.076, 9.335, 11.612], [1.322, 6.558, 11.721], [5.794, -0.099, 11.794], [7.589, 1.97, 11.68], [3.95, 9.664, 12.63], [5.566, 2.655, 12.864], [7.153, 7.337, 12.982], [0.901, 0.286, 12.984], [2.49, 4.943, 13.058], [3.748, 0.71, 13.525], [5.406, 5.388, 13.639], [2.35, 7.722, 13.577], [7.004, 10.007, 13.562], [0.762, 2.981, 13.66], [4.967, 10.729, 14.708], [6.74, 0.983, 14.87], [6.586, 3.676, 14.902], [5.159, 8.066, 14.876], [0.332, 8.393, 14.897], [2.108, 10.366, 14.876], [3.67, 3.301, 14.954], [3.464, 6.033, 14.947], [0.509, 5.686, 14.96], [1.893, 1.306, 14.97], [0.713, 3.012, 16.232], [2.31, 7.743, 16.198], [3.892, 0.623, 16.189], [5.447, 5.38, 16.229], [6.945, 10.079, 16.174], [2.466, 4.982, 16.88], [4.052, 9.734, 16.835], [5.61, 2.633, 16.873], [7.14, 7.368, 16.853], [0.85, 0.265, 16.863], [4.243, 7.054, 18.176], [5.823, -0.021, 18.2], [7.379, 4.692, 18.179], [1.083, 9.391, 18.148], [2.69, 2.31, 18.155], [7.57, 1.977, 18.18], [1.292, 6.708, 18.146], [2.855, 11.376, 18.162], [4.445, 4.323, 18.188], [5.991, 9.055, 18.168], [2.429, 5.025, 19.441], [4.04, 9.714, 19.501], [5.6, 2.623, 19.498], [7.158, 7.364, 19.451], [0.888, 0.279, 19.476], [0.741, 3.022, 20.11], [2.295, 7.746, 20.126], [3.844, 0.633, 20.144], [5.439, 5.395, 20.138], [7.002, 10.065, 20.162]]}}], "notes_on_the_results": {"notes": ["the search could add or remove atoms at the chemical potentials given, as if from a reservoir, and the interface energy includes what that gained; had the two crystals been their only source, with pure elements left over, the same cells would give 1.80 J/m², or less if those elements reacted in turn"]}, "run_times": ["structure search with the learned potential PET-MAD (191 atoms): 1,270 s on 16 vCPUs (AMD EPYC).", "r²SCAN relaxation in our DFT code (191 atoms): 471 s on 16 vCPUs (AMD EPYC).", "r²SCAN single point in our DFT code (191 atoms): 299 s on 60 vCPUs (Intel Xeon)."]}